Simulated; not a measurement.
{"formula": "C6H8Cl3NO", "space_group": "P2_1/c", "property": "relaxed structure and formation energy", "method": {"name": "r²SCAN+rVV10", "program": "dft", "known_error": "On molecular and organic crystals with hydrogen in our tests, none with a Hubbard U, it put 14 formation energies 0.1 eV per atom below their measured enthalpies, and made volumes 5% too small, on average. Its competing phases and elements may have used any of our builds. Put on one zero, their energies agreed within 0.13 meV per atom in nine of ten, but about one magnetic run in fifty ended in another state."}, "notes": ["The hull is built from a list of measured and predicted phases of these elements, in the same method. Most of those were relaxed by a learned potential and then loosely by DFT, which in a few left the potential's cell as it was.", "The formation energy leaves out zero-point energy, which matters with so much hydrogen, and in our tests those of compounds rich in N–H bonds lay 0.06 to 0.19 eV per atom below their measured enthalpies.", "The cohesive energy is relative to free atoms, and not to free molecules.", "An organic compound can lie far above the hull and still keep, since its bonds change only over high barriers.", "The groups are judged by their atoms' distances, and leave out bonds to metals.", "A label such as C1 counts that element's sites, in the structure's order.", "The formation energy is relative to graphite, H₂ molecules, O₂ molecules, N₂ molecules and Cl₂ molecules.", "Our list of phases has no other structure of this formula, so none was compared.", "In a crystal of molecules, the gap in r²SCAN+rVV10 was typically 35 to 45% narrower than by G₀W₀ in our tests."], "values": {"formation_energy_eV_per_atom": -0.362, "energy_above_hull_meV_per_atom": 184, "cohesive_energy_eV_per_atom": 4.39, "band_gap_eV": 3.81, "gap_is_direct": false, "least_direct_gap_eV": 3.9, "density_g_per_cm3": 1.59, "volume_Å3_per_atom": 11.9, "magnetic_order": "none", "covalent_groups_of_non_metals_per_formula_unit": {"C6H6Cl2N": 1, "H2O": 1}, "dimensions_of_bonding": 0, "is_polar": false, "nearest_neighbours_Å": {"H–O": 0.98, "H–N": 1.04, "C–H": 1.08, "C–C": 1.39, "C–Cl": 1.73, "H–Cl": 2.05}, "neighbours": {"C1 and C6": "2 C at 1.39 Å (120 to 121° apart) and 1 Cl at 1.73 Å", "C2, C4 and C5": "1 H at 1.08 Å and 2 C at 1.39 Å (C–C–C 119 to 120°)", "C3": "2 C at 1.39 Å and 1 N at 1.45 Å", "H1 and H3": "1 N at 1.04 to 1.05 Å, facing 1 Cl at 2.05 to 2.15 Å (N–H···Cl 155 to 172°)", "H2, H5 and H6": "1 C at 1.08 Å", "H4": "1 N at 1.06 Å, facing 1 O at 1.61 Å (N–H···O 178°)", "H7 and H8": "1 O at 0.98 Å, facing 1 Cl at 2.14 to 2.18 Å (O–H···Cl 176°)", "O": "2 H at 0.98 Å (106° apart)", "N": "3 H (1 at 1.04, 1 at 1.05 and 1 at 1.06 Å) and 1 C at 1.45 Å", "Cl1 and Cl3": "1 C at 1.73 Å", "Cl2": "1 H at 2.05 Å"}, "lowest_mixture_of_other_formulas": [{"formula": "C", "share_of_atoms": 0.316}, {"formula": "(H3O)Cl", "space_group": "R3m", "share_of_atoms": 0.263, "formation_energy_eV_per_atom": -0.969, "structure_is_from": "the Materials Project"}, {"formula": "NH4(HCl)3Cl", "space_group": "R3c", "share_of_atoms": 0.21, "formation_energy_eV_per_atom": -0.674, "structure_is_by_analogy": true}, {"formula": "NH4Cl", "space_group": "P-43m", "share_of_atoms": 0.21, "formation_energy_eV_per_atom": -0.706, "structure_is_from": "the Materials Project"}], "energy_above_that_mixture_meV_per_atom": 184}, "measured": ["Measured at 299 K: a = 7.679 Å, b = 6.476 Å, c = 19.668 Å and β = 105.85° (Gowda et al., Acta Crystallographica E, 2009; COD 2221005). The relaxed volume is 3.9% smaller. In the measured cell, the relaxed fractional coordinates put every atom but H within 0.15 Å of its measured place, and every H within 0.27 Å. A measured place of H is often rough, above all where it was found with X-rays, which hardly see H and put it too near the atom that it is bonded to.", "Measured: volume 12.38 Å³/atom (299 K, diffraction)."], "structure": {"cell": {"a": 7.527, "b": 6.321, "c": 19.809, "beta": 106.3}, "sites": [["C", "4e", 0.1411, 0.1709, 0.4367], ["C", "4e", 0.1719, 0.1974, 0.5086], ["C", "4e", 0.2039, 0.5108, 0.9109], ["C", "4e", 0.2626, 0.0411, 0.5547], ["C", "4e", 0.2947, 0.6682, 0.9565], ["C", "4e", 0.3223, 0.6405, 0.0282], ["H", "4e", 0.0366, 0.5925, 0.8132], ["H", "4e", 0.1241, 0.1609, 0.0289], ["H", "4e", 0.1903, 0.0968, 0.3097], ["H", "4e", 0.2631, 0.6551, 0.825], ["H", "4e", 0.2842, 0.0606, 0.6107], ["H", "4e", 0.3443, 0.6916, 0.436], ["H", "4e", 0.3434, 0.5469, 0.2804], ["H", "4e", 0.513, 0.6998, 0.298], ["O", "4e", 0.3994, 0.6663, 0.3103], ["N", "4e", 0.1724, 0.5401, 0.8361], ["Cl", "4e", 0.0234, 0.1373, 0.879], ["Cl", "4e", 0.2224, 0.2252, 0.7212], ["Cl", "4e", 0.4344, 0.6647, 0.586]], "relaxed_in": "r²SCAN+rVV10", "before_relaxation": {"source": "a measured one from the Crystallography Open Database", "space_group": "P2_1/c", "cell": {"a": 7.679, "b": 6.476, "c": 19.668, "beta": 105.85}, "sites": [["C", "4e", 0.1422, 0.1657, 0.4366], ["C", "4e", 0.1757, 0.1873, 0.5093], ["C", "4e", 0.202, 0.5096, 0.9098], ["C", "4e", 0.2644, 0.0333, 0.5537], ["C", "4e", 0.2911, 0.6651, 0.954], ["C", "4e", 0.3208, 0.6398, 0.0265], ["H", "4e", 0.0492, 0.583, 0.8132], ["H", "4e", 0.128, 0.197, 0.024], ["H", "4e", 0.18, 0.079, 0.308], ["H", "4e", 0.238, 0.628, 0.821], ["H", "4e", 0.281, 0.046, 0.6], ["H", "4e", 0.34, 0.712, 0.435], ["H", "4e", 0.344, 0.587, 0.277], ["H", "4e", 0.494, 0.699, 0.294], ["O", "4e", 0.3945, 0.6803, 0.3043], ["N", "4e", 0.1678, 0.5359, 0.8335], ["Cl", "4e", 0.0268, 0.1438, 0.8804], ["Cl", "4e", 0.2184, 0.2184, 0.721], ["Cl", "4e", 0.431, 0.6658, 0.5826]]}}, "notes_on_the_results": {"notes": ["DFT reaches this structure both by itself and after a learned potential has taken the relaxation's first steps. No distortion of lower symmetry was looked for, except any that an order of spins or orbitals brings, so the crystal may be unstable against one.", "The strongest bonds, judged by their lengths, form separate C₆H₆NCl₂ and H₂O groups and single Cl atoms, and the shortest contact between those is H–O at 1.61 Å. Between atoms other than H it is O–N at 2.67 Å.", "No moments survive from a start with parallel spins.", "The band gap is indirect, from the zone-boundary point k = (0.5, 0, 0) to the zone-boundary point k = (0.5, 0.5, 0). The least direct gap lies at the zone-boundary point k = (0.5, 0.5, 0). Here k is in the reciprocal axes of the conventional cell."]}, "run_times": {"relaxation_and_ground_state": ["The learned potential PET-MAD, first guess at the structure, which DFT may not use (76 atoms): 26 s on 4 vCPUs (Intel Xeon).", "r²SCAN+rVV10 single point, 2 runs (76 atoms, 12 k-points, spin-polarised): 24 to 31 s each on 16 vCPUs.", "r²SCAN+rVV10 relaxation, 4 runs (76 atoms): from 27 s (9 k-points, 7 steps) to 2.0 min (12 k-points, 14 steps) on 16 vCPUs (Intel Xeon), summing to 3.7 min.", "r²SCAN+rVV10 single point with band energies, 3 runs (76 atoms, 12 k-points): from 32 s (bands at 17 k-points) to 59 s (bands at 39 k-points) on 16 vCPUs (Intel Xeon), summing to 2.4 min.", "Together these used 1.9 vCPU-hours."]}}